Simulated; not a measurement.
{"title": "HF splitting its H–F bond over GaF₃ and O, with H₂O as the proton's relay, on fluorinated β-Ga₂O₃(010), with 2.9 terminal F and 8.7 bridging F per nm²", "sort": "a cation's further halogenation", "process": "chemical etching, by neutral molecules or atoms in a vacuum, with no ions, light or solvent", "equation": "*GaF₃ + *O + HF(g) + H₂O(g) → *GaF₃–F + *O–H + H₂O(g)", "notation": "A star marks an atom that is bound to the rest of the solid, a dot a dangling bond, and (g) one molecule or atom in the gas. A cation is written with every halogen that touches it, shared ones included, and without its other anions, so that isn't its valence.", "surface": "fluorinated β-Ga₂O₃(010), with 2.9 terminal F and 8.7 bridging F per nm².", "molecules": ["HF, hydrogen fluoride", "H₂O, water"], "series": [{"series": "A molecule parts over two of the surface's atoms (the etchant: HF; the surface: fluorinated β-Ga₂O₃(010), with 2.9 terminal F and 8.7 bridging F per nm²; the site: 1; the cation's halogens: F₃; the atoms to which its halves are drawn: Ga and O)", "what_changes": "the proton's relay", "here": "H₂O"}, {"series": "A molecule parts over two of the surface's atoms (the etchant: HF; the proton's relay: H₂O; the cation's halogens: F₃; the atoms to which its halves are drawn: a cation and O)", "what_changes": "the surface and its site", "here": "fluorinated β-Ga₂O₃(010), with 2.9 terminal F and 8.7 bridging F per nm²; site 1, Ga and O"}], "method": {"slab": "The slab was cut from the bulk crystal, with 6 planes, of which the lowest 2 are held. Some of the top layer's O were each exchanged for two F, at places that were sought with the learned potential PET-MAD and ranked in r²SCAN+rVV10. Its back has the same ending, which is held too. For this record DFT relaxed all but the 48 held atoms of the slab's 136 (Ga₄₈O₅₆F₃₂), in a periodic cell of 11.59 by 12.21 Å at 104° (1.37 nm²) that is 27.5 Å high. The cell's sides and the held atoms' places were set beforehand, with our DFT code, another plane-wave PAW code.", "dft": "Plane-wave PAW DFT in VASP 6.6.1, with a cutoff of 500 eV, the Γ point alone, Gaussian smearing of 0.01 eV and a dipole correction. Each gas is one molecule in a box, at the same cutoff. The PAW datasets are VASP's F_GW_new, Ga_d, H_GW and O_GW_new, whose projectors are applied in real space on slabs. Structures were converged on r²SCAN+rVV10's own forces, to 0.03 eV/Å unless a doubt says otherwise, by our optimiser, in which a learned potential only chooses the next point. Each energy is then a single point from a fresh start, with its total moment held at a whole number. Where a closed shell on a slab had orbitals that polarise easily, or a narrow gap, a start with opposed moments was tried too, and a triplet if that won, if the gap was narrow or, in r²SCAN+rVV10, if one atom had filled and empty levels close together. A molecule with a small gap was tried at other total moments. Other methods began from r²SCAN+rVV10's moments, and on a slab kept an open shell's total. The lowest state is given, and that search can miss a lower one. The values in HSE06-D3(BJ), rev-vdW-DF2 and RPBE are such single points on r²SCAN+rVV10's structures, and not those methods' own minima or saddles. RPBE has no dispersion term, so can put a state that dispersion binds, as it does a large adsorbed molecule, far too high. Short launches in RPBE start each run, seed its spins, and print the charges of r²SCAN+rVV10's orbitals, which they then hold still. Their energies and forces, of which VASP can warn, aren't used. HSE06's exact exchange is on VASP's coarser grid (PRECFOCK = Fast), which by an estimate puts about 1% of such cases off by 0.02 to 0.05 eV, or over 10% of a small value.", "search": "Paths were searched with the potential PET-MAD (PET-MAD-S 1.6, learned from r²SCAN without spin), with D3(BJ) added. From 3 choices of reacting atoms it relaxed 173 poses with the bonds half made, tried to climb from 26 of them to saddles, and drove the bonds from 16 other starts, and found 15 paths, repeats included. The choices were of these sorts: over two bonded atoms; over two atoms that aren't bonded. 5 of the lowest paths were then tried in DFT. The record gives one that runs downhill from the gas if there is one, and otherwise the lowest, preferring those without side reactions. Each saddle has a negative curvature in DFT, and was followed down on both sides. A lower path, or another reaction altogether, may exist. Any barrier between the gas and the path's start wasn't searched for in DFT. Beside those counts, a second search from 32 new starts, with another learned potential, offered DFT two further paths. The lowest product was also sought by a second search, from new starts.", "zero_point_terms": "They are harmonic, from the vibrations of 13 atoms at and around the reacting bonds, with all the others held. DFT's are from central differences of 0.03 Å, which soften the turning of an X–H, so that a free H₂'s or HF's reads up to about 200i cm⁻¹. "}, "known_errors": ["This sort of step hasn't been checked against measurements. Where 17 saddles from the same search were set against experiments, mostly for small molecules on silicon and metals, r²SCAN+rVV10's energy from the gas was off by 0.38 eV on average (70% of their mean size), and too low in 16. These checks, and any counts of repeated searches, are from calculations in our DFT code, another code. The quickest 26 of 28 steps that were searched afresh in both codes had the same sort of outcome, though in one a search found only a part of the path. Their r²SCAN+rVV10 barriers and other energies differed by a mean 0.018 eV (under 2%), and by at most 0.05 eV but for two reaction energies (0.13 and 0.28 eV), whose searches probably found different products. The other 2 weren't compared.", "In a random 44 steps with a whole barrier, a harder search from another seed moved that by a mean 0.04 eV (3%), and lowered no highest saddle by over 0.05 eV, but in two it found only a barrier 0.3 or 0.5 eV (5 or 48%) higher. Of eight with a partial or stray path, it lowered one by 1.05 eV (75% of those barriers' mean). Of 11 with no barrier, it gave a saddle in one. ", "Energies are electronic ones, extrapolated to no smearing, with no zero-point, thermal or entropy terms and no spin–orbit coupling. They hold for this slab and coverage, and the slab's size wasn't varied for this case."], "doubts": ["Some of these results are doubtful; see the notes after them."], "reacting_bonds": {"mechanism_searched": "The molecule's F goes to Ga. Its H goes to O. The proton goes by way of H₂O, which takes it and gives up one of its own.", "site_and_mechanism": "over two bonded atoms", "bonds_to_form": ["Ga125–F137", "O139–H138", "O116–H140"], "bonds_to_break": ["F137–H138", "O139–H140"], "bonds_free_to_break_or_stay": ["Ga125–O116"]}, "outcome": "One saddle was found on the path. The step's largest rise is from the adsorbed complex to the products apart. The path's end is barely a minimum, and would hardly last.", "values": [{"quantity": "barrier, for a later part of the step", "definition": "The energy of the saddle less that of the adsorbed complex. The path itself starts 0.60 eV above the latter, and no barrier between those two was calculated.", "eV": {"r²SCAN+rVV10": 0.93, "HSE06-D3(BJ)": 0.86, "rev-vdW-DF2": 0.81, "RPBE": 0.61}, "agreement": "The slab's 3 methods with dispersion span 0.12 eV, or 13% of r²SCAN+rVV10's value.", "zero_point_term_to_add_eV": {"r²SCAN+rVV10": -0.03}}, {"quantity": "saddle's energy from the gas, for a later part of the step", "definition": "The energy of the saddle less that of the reactants apart. It's negative where the saddle lies below the gas's level.", "eV": {"r²SCAN+rVV10": -1.89, "HSE06-D3(BJ)": -1.57, "rev-vdW-DF2": -1.56, "RPBE": -0.66}, "agreement": "The slab's 3 methods with dispersion agree on the sign, and span 0.33 eV, or 17% of r²SCAN+rVV10's value. RPBE, without dispersion, has the same sign as r²SCAN+rVV10.", "zero_point_term_to_add_eV": {"r²SCAN+rVV10": 0.15}}, {"quantity": "reverse barrier, for a part of the step", "definition": "The energy of the saddle less that of the path's end.", "eV": {"r²SCAN+rVV10": 0.01, "HSE06-D3(BJ)": 0.03, "rev-vdW-DF2": 0.01, "RPBE": 0.05}, "agreement": "The slab's 3 methods with dispersion span 0.02 eV.", "zero_point_term_to_add_eV": {"r²SCAN+rVV10": -0.04}}, {"quantity": "largest rise", "definition": "Each method's own largest rise from one state to a later one, between the reactants and the products, among the states that it calculated. In r²SCAN+rVV10 it's from the adsorbed complex to the products apart.", "eV": {"r²SCAN+rVV10": 1.86, "HSE06-D3(BJ)": 1.63, "rev-vdW-DF2": 1.65, "RPBE": 0.97}, "agreement": "The slab's 3 methods with dispersion span 0.23 eV, or 12% of r²SCAN+rVV10's value.", "zero_point_term_to_add_eV": {"r²SCAN+rVV10": -0.05}}, {"quantity": "adsorption energy", "definition": "The energy of the adsorbed complex less that of the reactants apart. It's negative where the gas binds, before it reacts. Only places near the reacting sites were searched.", "eV": {"r²SCAN+rVV10": -2.82, "HSE06-D3(BJ)": -2.43, "rev-vdW-DF2": -2.37, "RPBE": -1.27}, "agreement": "The slab's 3 methods with dispersion agree on the sign, and span 0.45 eV, or 16% of r²SCAN+rVV10's value. RPBE, without dispersion, has the same sign as r²SCAN+rVV10.", "zero_point_term_to_add_eV": {"r²SCAN+rVV10": 0.18}}, {"quantity": "reaction energy", "definition": "The energy of the products apart less that of the reactants apart. It's negative where the step releases energy. The surface after was relaxed from this path's end, and may not be in its lowest form.", "eV": {"r²SCAN+rVV10": -0.96, "HSE06-D3(BJ)": -0.79, "rev-vdW-DF2": -0.72, "RPBE": -0.3}, "agreement": "The slab's 3 methods with dispersion agree on the sign, and span 0.24 eV, or 25% of r²SCAN+rVV10's value. RPBE, without dispersion, has the same sign as r²SCAN+rVV10.", "zero_point_term_to_add_eV": {"r²SCAN+rVV10": 0.13}}, {"quantity": "reaction energy before anything leaves", "definition": "The energy of the path's end less that of the reactants apart.", "eV": {"r²SCAN+rVV10": -1.9, "HSE06-D3(BJ)": -1.6, "rev-vdW-DF2": -1.57, "RPBE": -0.71}, "agreement": "The slab's 3 methods with dispersion agree on the sign, and span 0.33 eV, or 17% of r²SCAN+rVV10's value. RPBE, without dispersion, has the same sign as r²SCAN+rVV10.", "zero_point_term_to_add_eV": {"r²SCAN+rVV10": 0.19}}, {"quantity": "desorption energy of what leaves", "definition": "The energy of the products apart less that of the path's end. It includes the surface's relaxation afterwards, and no barrier to it was searched for.", "eV": {"r²SCAN+rVV10": 0.94, "HSE06-D3(BJ)": 0.8, "rev-vdW-DF2": 0.84, "RPBE": 0.41}, "agreement": "The slab's 3 methods with dispersion agree on the sign, and span 0.14 eV, or 15% of r²SCAN+rVV10's value. RPBE, without dispersion, has the same sign as r²SCAN+rVV10.", "zero_point_term_to_add_eV": {"r²SCAN+rVV10": -0.06}}], "notes": ["A separate search over sites and conformers found no product of this equation alone that lies more than 0.05 eV below this path's.", "No rate is given, since the barrier or the vibrations that were calculated don't support one."], "states": {"about": "All of these are r²SCAN+rVV10's, unless a key names another method. An atom's number is its place in the cell, and a bonded neighbour is any atom within about 1.3 times the sum of the covalent radii, which at a saddle can be a mere contact. Energies count from the surface before the step, with any arriving gas far away. An imaginary wavenumber is from DFT's curvature along a direction that the optimiser's model gave, so its size is roughly a lower limit. Stiff vibrations are the harmonic ones above 1300 cm⁻¹, of the atoms around the reacting bonds alone. A slab's gap and edges are those of the whole thin slab at its k-points, surface states and underside included, so they aren't the material's own. Where a molecule has no bound empty level, its LUMO is a state of its box. The dipole is the whole cell's, and is positive where its positive end is on top. Bader's charges are from VASP's smooth valence density, in basins that critic2 found, and in tests lay up to 0.23 e from those of our DFT code (about 6% of Si's, and 10% of H's). ", "in_order": [{"state": "the surface before the step", "is": "a minimum", "lengths_Å": {"Ga125–O116": 1.87}, "bonded_neighbours_Å": {"O116": "Ga118 1.87, Ga125 1.87, Ga99 1.93", "Ga125": "O102 1.86, O116 1.87, F109 1.94, F131 1.95, F129 1.98"}, "bader_charges_e": {"O116": -1.27, "Ga125": 2.07}, "gap_eV": {"r²SCAN+rVV10": 3.27, "HSE06-D3(BJ)": 4.51}, "band_edges_from_the_vacuum_eV": {"r²SCAN+rVV10": {"highest_filled": -8.95, "lowest_empty": -5.68}, "HSE06-D3(BJ)": {"highest_filled": -9.86, "lowest_empty": -5.35}}, "dipole_e_Å": -0.04}, {"state": "the first arriving gas", "is": "a molecule of HF", "lengths_Å": {"F137–H138": 0.92}, "stiff_vibrations_per_cm": [4055], "bonded_neighbours_Å": {"F137": "H138 0.92", "H138": "F137 0.92"}, "bader_charges_e": {"F137": -0.77, "H138": 0.77}, "homo_lumo_gap_eV": {"r²SCAN+rVV10": 9.72, "HSE06-D3(BJ)": 10.73}}, {"state": "the second arriving gas", "is": "a molecule of H₂O", "lengths_Å": {"O139–H140": 0.96}, "stiff_vibrations_per_cm": [1629, 3778, 3882], "bonded_neighbours_Å": {"O139": "H140 0.96, H141 0.96", "H140": "O139 0.96"}, "bader_charges_e": {"O139": -1.25, "H140": 0.62}, "homo_lumo_gap_eV": {"r²SCAN+rVV10": 7.19, "HSE06-D3(BJ)": 7.95}}, {"state": "the adsorbed complex", "is": "a minimum off the path, the lowest that was found with the gas whole, which may lie at another site", "energy_eV": -2.82, "lengths_Å": {"O139–H138": 3.17, "F137–H138": 1.1, "O139–H140": 0.97, "F137–Ga125": 1.93, "O139–Ga118": 2.04}, "stiff_vibrations_per_cm": [1332, 1618, 1675, 3627, 3685], "bonded_neighbours_Å": {"Ga118": "O116 1.87, O90 1.93, O139 2.04, O106 2.04, F134 1.89, F122 1.98", "Ga125": "O102 1.91, O116 1.91, F137 1.93, F109 1.98, F131 1.99, F129 2.07", "F137": "H138 1.10, Ga125 1.93", "H138": "F137 1.10, F134 1.19", "O139": "H141 0.97, H140 0.97, Ga118 2.04", "H140": "O139 0.97"}, "bader_charges_e": {"Ga118": 2.06, "Ga125": 2.11, "F137": -0.74, "H138": 0.76, "O139": -1.32, "H140": 0.71, "sum over the atoms from the gas": 0.11}, "gap_eV": {"r²SCAN+rVV10": 3.29, "HSE06-D3(BJ)": 4.53}, "dipole_e_Å": 0.24, "other_bonds_since_the_reactants": "Ga118–O139 and F134–H138 formed"}, {"state": "the path's start", "is": "a minimum", "energy_eV": -2.22, "lengths_Å": {"Ga125–F137": 1.85, "O139–H138": 1.07, "O116–H140": 2.92, "F137–H138": 1.34, "O139–H140": 0.97, "Ga125–O116": 1.92}}, {"state": "the saddle", "is": "a saddle", "energy_eV": -1.89, "lengths_Å": {"Ga125–F137": 1.78, "O139–H138": 0.98, "O116–H140": 1.19, "F137–H138": 1.89, "O139–H140": 1.26, "Ga125–O116": 2.1}, "angles_deg": {"H138–F137–Ga125": 105, "O116–Ga125–F137": 89, "F137–H138–O139": 130, "H140–O139–H138": 97, "O139–H140–O116": 170, "Ga125–O116–H140": 96}, "stiff_vibrations_per_cm": [1488, 1651, 1677, 3547, 3560], "bonded_neighbours_Å": {"O116": "H140 1.19, Ga118 1.94, Ga99 1.98, Ga125 2.10", "Ga125": "F137 1.78, F109 1.96, F129 2.05, F131 2.07, O102 1.91, O116 2.10", "F137": "Ga125 1.78", "H138": "O139 0.98", "O139": "H141 0.98, H138 0.98", "H140": "O116 1.19"}, "bader_charges_e": {"O116": -1.29, "Ga125": 2.1, "F137": -0.72, "H138": 0.69, "O139": -1.27, "H140": 0.64}, "gap_eV": {"r²SCAN+rVV10": 3.32, "HSE06-D3(BJ)": 4.56}, "dipole_e_Å": -0.02}, {"state": "the path's end", "is": "a minimum", "energy_eV": -1.9, "lengths_Å": {"Ga125–F137": 1.77, "O139–H138": 0.97, "O116–H140": 1.09, "F137–H138": 2.21, "O139–H140": 1.42, "Ga125–O116": 2.13}, "stiff_vibrations_per_cm": [1362, 1467, 1646, 1823, 3606, 3717], "bonded_neighbours_Å": {"O116": "H140 1.09, Ga118 1.96, Ga99 1.99, Ga125 2.13", "Ga125": "F137 1.77, F109 1.96, F129 2.04, F131 2.08, O102 1.91, O116 2.13", "F137": "Ga125 1.77", "H138": "O139 0.97", "O139": "H138 0.97, H141 0.98", "H140": "O116 1.09"}, "bader_charges_e": {"O116": -1.31, "Ga125": 2.09, "F137": -0.71, "H138": 0.67, "O139": -1.27, "H140": 0.66}, "gap_eV": {"r²SCAN+rVV10": 3.32, "HSE06-D3(BJ)": 4.56}, "dipole_e_Å": -0.08}, {"state": "the surface after the step", "is": "a minimum", "lengths_Å": {"Ga125–F137": 1.75, "O116–H140": 0.98, "Ga125–O116": 2.2}, "stiff_vibrations_per_cm": [3585], "bonded_neighbours_Å": {"O116": "H140 0.98, Ga118 1.99, Ga99 1.99, Ga125 2.20", "Ga125": "F137 1.75, F109 1.97, F129 1.99, F131 2.08, O102 1.91, O116 2.20", "F137": "Ga125 1.75", "H140": "O116 0.98"}, "bader_charges_e": {"O116": -1.3, "Ga125": 2.09, "F137": -0.7, "H140": 0.68}, "gap_eV": {"r²SCAN+rVV10": 3.32, "HSE06-D3(BJ)": 4.57}, "band_edges_from_the_vacuum_eV": {"r²SCAN+rVV10": {"highest_filled": -9.42, "lowest_empty": -6.09}, "HSE06-D3(BJ)": {"highest_filled": -10.35, "lowest_empty": -5.79}}, "dipole_e_Å": -0.42}, {"state": "the leaving gas", "is": "a molecule of H₂O", "lengths_Å": {"O139–H138": 0.96}, "stiff_vibrations_per_cm": [1629, 3778, 3882], "bonded_neighbours_Å": {"H138": "O139 0.96", "O139": "H141 0.96, H138 0.96"}, "bader_charges_e": {"H138": 0.6, "O139": -1.21}, "homo_lumo_gap_eV": {"r²SCAN+rVV10": 7.2, "HSE06-D3(BJ)": 7.95}}]}, "structures": {"about": "Positions in Å of the reacting groups and the atoms that hold them, with the vacuum along +z. The minima and saddles are r²SCAN+rVV10's. The slab is periodic in its plane, so two bonded atoms may be printed a cell apart.", "the path's start": "Ga99 1.45 1.89 13.57; O102 4.34 0.04 13.76; F109 5.75 2.16 14.81; O116 2.84 2.13 14.88; Ga118 2.94 4.00 14.89; Ga125 4.30 0.99 15.41; F129 5.94 -0.10 16.12; F131 2.69 -0.02 16.34; F137 4.45 1.71 17.11; H138 3.26 1.90 17.70; O139 2.28 2.21 17.98; H140 1.70 1.58 17.51; H141 2.24 3.10 17.48", "the saddle": "Ga99 1.41 1.92 13.56; O102 4.32 0.07 13.80; F109 5.75 2.15 14.80; O116 2.72 2.16 15.03; Ga118 3.01 4.08 14.90; Ga125 4.37 0.94 15.50; F129 5.99 -0.13 16.15; F131 2.76 -0.08 16.31; F137 4.42 1.70 17.12; H138 2.62 1.74 17.70; O139 1.84 2.19 17.31; H140 2.21 2.11 16.11; H141 2.03 3.13 17.48", "the path's end": "Ga99 1.40 1.92 13.56; O102 4.32 0.07 13.81; F109 5.76 2.15 14.80; O116 2.72 2.15 15.03; Ga118 3.01 4.08 14.91; Ga125 4.40 0.93 15.52; F129 6.00 -0.14 16.16; F131 2.76 -0.07 16.31; F137 4.43 1.72 17.10; H138 2.33 1.60 17.77; O139 1.71 2.21 17.32; H140 2.23 2.10 16.00; H141 2.06 3.09 17.53"}, "notes_on_the_results": {"doubts": ["The path's start lies 0.60 eV above the adsorbed complex. No path up to it was converged, so a higher saddle may lie there.", "At the path's start F137–H138 parted already. No saddle was located for that, and one may lie higher.", "One of the potential's lowest adsorbed complexes reacted as DFT relaxed it, by this step or another, so there may be a way with no barrier."]}, "run_times": ["search for the step's paths with the learned potential PET-MAD and D3(BJ) (141 atoms): 4,291 s on 16 vCPUs (AMD EPYC).", "starts for a second search with the learned potential PET-MAD and D3(BJ) (141 atoms): 423 s on 8 vCPUs (AMD EPYC).", "searches for saddles and their ends with a learned potential, and not DFT (141 atoms): 75 s on one shared H100.", "single points on a second search's paths with the learned potential PET-MAD and D3(BJ) (141 atoms): 221 s on 4 vCPUs (AMD EPYC).", "r²SCAN+rVV10 relaxation in VASP, with the learned potential PET-MAD choosing the steps, 7 runs (136 to 141 atoms): 813 to 4,674 s each on 32 vCPUs (AMD EPYC, Intel Xeon).", "r²SCAN+rVV10 single point in VASP, after a rough start in RPBE, 10 runs (136 to 141 atoms): 541 to 1,328 s each on 32 vCPUs (AMD EPYC, Intel Xeon).", "r²SCAN+rVV10 relaxation of a molecule in VASP, with the learned potential PET-MAD choosing the steps, 3 runs (2 to 3 atoms): 79 to 112 s each on 8 vCPUs (AMD EPYC).", "r²SCAN+rVV10 single point of a molecule in VASP, after a rough start in RPBE, 3 runs (2 to 3 atoms): 91 to 102 s each on 8 vCPUs (AMD EPYC).", "r²SCAN+rVV10 search for saddles and their ends in VASP, with the learned potential PET-MAD choosing the steps (141 atoms): 33,423 s on 32 vCPUs (Intel Xeon).", "search for the lowest product with the learned potential PET-MAD and D3(BJ), 2 runs (138 to 141 atoms): 422 to 473 s each on 16 vCPUs (AMD EPYC).", "first guesses at the step's saddles with the learned potential PET-MAD and D3(BJ) (138 atoms): 336 s on 16 vCPUs (AMD EPYC).", "relaxations with a learned potential, and not DFT (138 atoms): 32 s on one shared H100.", "checks of the proposed structures with the learned potential PET-MAD and D3(BJ) (138 atoms): 30 s on 8 vCPUs (AMD EPYC).", "rev-vdW-DF2 single point of a molecule in VASP, after a rough start in RPBE, 3 runs (2 to 3 atoms): 34 to 44 s each on 8 vCPUs (AMD EPYC, Intel Xeon).", "RPBE single point of a molecule in VASP, after a rough start in RPBE, 3 runs (2 to 3 atoms): 19 to 23 s each on 8 vCPUs (AMD EPYC, Intel Xeon).", "HSE06-D3(BJ) single point of a molecule in VASP, after a rough start in RPBE, 3 runs (2 to 3 atoms): 25 to 35 s each on 8 vCPUs (AMD EPYC, Intel Xeon).", "rev-vdW-DF2 single point in VASP, after a rough start in RPBE, 5 runs (136 to 141 atoms): 625 to 970 s each on 16 vCPUs (AMD EPYC, Intel Xeon).", "RPBE single point in VASP, after a rough start in RPBE, 5 runs (136 to 141 atoms): 405 to 727 s each on 16 vCPUs (AMD EPYC).", "HSE06-D3(BJ) single point in VASP, after a rough start in RPBE, 5 runs (136 to 141 atoms): 1,448 to 1,615 s each on 32 vCPUs (AMD EPYC).", "r²SCAN+rVV10 force constants by finite differences in VASP, 5 runs (136 to 141 atoms): 10,493 to 31,291 s each on 32 vCPUs (AMD EPYC).", "r²SCAN+rVV10 force constants by finite differences in VASP, 3 runs (2 to 3 atoms): 263 to 425 s each on 8 vCPUs (AMD EPYC, Intel Xeon)."]}